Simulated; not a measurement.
{"title": "an adsorbed Au atom taking Br from the terrace, and leaving as AuBr, on Au(111) with 1 Br on the cell's terrace", "sort": "a metal adatom's uptake of a ligand, and its desorption", "process": "chemical etching, by neutral molecules or atoms in a vacuum, with no ions, light or solvent", "equation": "*Au + *Br → AuBr(g)", "notation": "A star marks an atom or group that is bound to the metal, and (g) one molecule in the gas. The adatom is written with every ligand that touches it, whether or not that also touches the terrace.", "surface": "Au(111), with one Au adatom as *Au, and 1 further Br on the terrace in each cell (0.9 per nm²). A learned potential relaxed 204 arrangements, and DFT 3 of the lowest that have just those ligands on the adatom, a further Br near it and a whole terrace. The lowest that kept those ligands and the terrace in DFT is used, and another form may be lower.", "series": [{"series": "A metal's adatom takes a ligand from the terrace and desorbs (the element that it takes: Br; the atoms of that element that it already has: 0; its other ligands, which are O atoms: 0; the atoms of that element on the cell's terrace: 1)", "what_changes": "the metal and its face", "here": "Au on Au(111)"}, {"series": "A metal's adatom takes a ligand from the terrace and desorbs (the metal and its face: Au on Au(111); the atoms of that element that it already has: 0; its other ligands, which are O atoms: 0; the atoms of that element on the cell's terrace: 1)", "what_changes": "the element that it takes", "here": "Br"}, {"series": "A metal's adatom takes a ligand from the terrace and desorbs (the metal and its face: Au on Au(111); the element that it takes: Br; its other ligands, which are O atoms: 0; the atoms of that element on the cell's terrace: 1)", "what_changes": "the atoms of that element that it already has", "here": 0}], "method": {"slab": "The slab was cut from the bulk crystal, with 4 atomic layers. The lowest 2 are held at the bulk's places. For this record DFT relaxed all but the 32 held atoms of the slab's 66 (Au₆₅Br), in a periodic cell of 11.60 by 11.60 Å at 120° (1.16 nm²) that is 22.5 Å high.", "dft": "Plane-wave PAW DFT, with a cutoff of 510 eV (around which the plane waves fade out), a 4×4 mesh of k-points shifted from Γ by 0.5 and 0.5 of a step, Gaussian smearing of 0.2 eV and a dipole correction. Each gas is one molecule in a box, at the same cutoff. Structures were converged on r²SCAN+rVV10's own forces, to 0.03 eV/Å unless a doubt says otherwise, by our optimiser, in which a learned potential only chooses the next point. Each energy is then a single point with a search for lower electronic states, magnetic ones included. The values in rev-vdW-DF2 and RPBE are such single points on r²SCAN+rVV10's structures, and not those methods' own minima or saddles. RPBE has no dispersion term, so can put a state that dispersion binds, as it does a large adsorbed molecule, far too high.", "search": "Paths were searched with the potential PET-MAD (PET-MAD-S 1.6, learned from r²SCAN without spin), with D3(BJ) added. From 2 choices of reacting atoms it relaxed 95 poses with the bonds half made, tried to climb from 2 of them to saddles, and drove the bonds from 10 other starts, and found 12 paths, repeats included. The choices were of these sorts: with Br pulled along the terrace; with Br pulled off the terrace. 5 of the lowest paths were then tried in DFT. The record gives the lowest, preferring those without side reactions. Each saddle has a negative curvature in DFT, and was followed down on both sides. A lower path, or another reaction altogether, may exist. Beside those counts, a second search from 22 new starts, with another learned potential, offered DFT one further path.", "zero_point_terms": "They are harmonic, from the vibrations of 8 atoms at and around the reacting bonds, with all the others held.", "warnings": "The optimiser's points go through the program's interface for dynamics, which can warn of a trajectory's energy whenever the search jumps to an unrelated structure. A real change of electronic state at a given structure shows against its single point, and is then listed as a doubt."}, "known_errors": ["This sort of step hasn't been checked against measurements. In a related check of 14 measured bonds of H, O, Cl and I atoms to metals, r²SCAN+rVV10 overbound by a mean 12% (28% in the four with a halogen), where RPBE erred by 5%.", "In 25 such steps whose site and path were searched again, from other seeds and harder, the barrier moved by a mean 0.09 eV (16%). It fell by 0.1 to 0.2 eV in four, and rose by 0.1 to 0.5 eV in six. ", "Energies are electronic ones, extrapolated to no smearing, with no zero-point, thermal or entropy terms and no spin–orbit coupling. They hold for this slab and coverage, and the slab's size wasn't varied for this case.", "The adatom stands for one that a step edge, an ion or earlier etching has supplied, and the cost of making it isn't included. Real metals often etch through a thicker reacted layer, or as dimers and trimers, which weren't calculated."], "doubts": ["The slab lacks the real face's herringbone reconstruction.", "Some of these results are doubtful; see the notes after them."], "reacting_bonds": {"mechanism_searched": "The adatom binds one more Br, which may also stay bound to the terrace. The path ends at the adsorbed AuBr, if that has a minimum, and the desorption is then given only as an energy.", "bonds_to_form": ["Au65–Br66"], "bonds_free_to_break_or_stay": ["Au55–Br66", "Au50–Br66"]}, "outcome": "One saddle was found on the path. The step's largest rise is from the path's end to the products apart. The barrier's saddle is that of the approach across the terrace, with the new bond's atoms still 3.9 Å apart. The barrier counts from before a move of 1.7 Å to the path's start, whose own saddle wasn't located. At the path's end the new ligand is on 1 terrace atom.", "values": [{"quantity": "barrier", "definition": "The energy of the saddle less that of the surface before the step.", "eV": {"r²SCAN+rVV10": 0.0, "rev-vdW-DF2": -0.01, "RPBE": -0.03}, "agreement": "The slab's 2 methods with dispersion span 0.01 eV.", "zero_point_term_to_add_eV": {"r²SCAN+rVV10": 0.0}}, {"quantity": "reverse barrier", "definition": "The energy of the saddle less that of the path's end.", "eV": {"r²SCAN+rVV10": 0.26, "rev-vdW-DF2": 0.24, "RPBE": 0.3}, "agreement": "The slab's 2 methods with dispersion span 0.02 eV, or 8% of r²SCAN+rVV10's value.", "zero_point_term_to_add_eV": {"r²SCAN+rVV10": -0.01}}, {"quantity": "largest rise", "definition": "Each method's own largest rise from one state to a later one, between the reactants and the products, among the states that it calculated. In r²SCAN+rVV10 it's from the path's end to the products apart.", "eV": {"r²SCAN+rVV10": 2.84, "rev-vdW-DF2": 2.33, "RPBE": 1.2}, "agreement": "The slab's 2 methods with dispersion span 0.51 eV, or 18% of r²SCAN+rVV10's value.", "zero_point_term_to_add_eV": {"r²SCAN+rVV10": -0.02}}, {"quantity": "reaction energy", "definition": "The energy of the products apart less that of the surface before the step. It's negative where the step releases energy. The surface after was relaxed from this path's end, and may not be in its lowest form.", "eV": {"r²SCAN+rVV10": 2.58, "rev-vdW-DF2": 2.08, "RPBE": 0.88}, "agreement": "The slab's 2 methods with dispersion agree on the sign, and span 0.50 eV, or 19% of r²SCAN+rVV10's value. RPBE, without dispersion, has the same sign as r²SCAN+rVV10.", "zero_point_term_to_add_eV": {"r²SCAN+rVV10": -0.02}}, {"quantity": "reaction energy before anything leaves", "definition": "The energy of the path's end less that of the surface before the step. The path's end may not be the adsorbed product's lowest form.", "eV": {"r²SCAN+rVV10": -0.26, "rev-vdW-DF2": -0.25, "RPBE": -0.32}, "agreement": "The slab's 2 methods with dispersion agree on the sign, and span 0.01 eV, or 4% of r²SCAN+rVV10's value. RPBE, without dispersion, has the same sign as r²SCAN+rVV10.", "zero_point_term_to_add_eV": {"r²SCAN+rVV10": 0.01}}, {"quantity": "desorption energy of what leaves", "definition": "The energy of the products apart less that of the path's end. It includes the surface's relaxation afterwards, and no barrier to it was searched for. The path's end may not be the adsorbed product's lowest form.", "eV": {"r²SCAN+rVV10": 2.84, "rev-vdW-DF2": 2.33, "RPBE": 1.2}, "agreement": "The slab's 2 methods with dispersion agree on the sign, and span 0.51 eV, or 18% of r²SCAN+rVV10's value. RPBE, without dispersion, has the same sign as r²SCAN+rVV10.", "zero_point_term_to_add_eV": {"r²SCAN+rVV10": -0.02}}], "rate_constants": {"about": "log₁₀ of rates in s⁻¹ over one saddle at one site, by harmonic transition-state theory. Each takes its method's energies, and r²SCAN+rVV10's quantum vibrations of the atoms that the zero-point terms cover, with those under 50 cm⁻¹ raised to that. The spread is that of the methods with dispersion. It isn't the whole error, since tunnelling, other paths, anharmonic motion and the other atoms' entropy are left out. None is given where a barrier is too low for the theory, or from a molecule that the method binds by under 3kT. They haven't been checked against measurements, and aren't rates of growth or etching.", "tables": [{"of": "Backwards from the path's end over the saddle.", "rates": [{"celsius": 25, "log10_per_second": {"r²SCAN+rVV10": 8.1, "rev-vdW-DF2": 8.4, "RPBE": 7.5}, "spread_in_decades": 0.3}, {"celsius": 250, "log10_per_second": {"r²SCAN+rVV10": 10.0, "rev-vdW-DF2": 10.2, "RPBE": 9.7}, "spread_in_decades": 0.2}, {"celsius": 600, "log10_per_second": {"r²SCAN+rVV10": 11.0, "rev-vdW-DF2": 11.1, "RPBE": 10.8}, "spread_in_decades": 0.1}]}]}, "notes": ["A separate search found no form of the adsorbed product that lies more than 0.05 eV below the path's end in r²SCAN+rVV10."], "states": {"about": "All of these are r²SCAN+rVV10's, unless a key names another method. An atom's number is its place in the cell, and a bonded neighbour is any atom within about 1.3 times the sum of the covalent radii, which at a saddle can be a mere contact. Energies count from the surface before the step, with any arriving gas far away. An imaginary wavenumber is from DFT's curvature along a direction that the optimiser's model gave, so its size is a lower limit. Where a molecule has no bound empty level, its LUMO is a state of its box. A d band's centre is taken from 10 eV below the Fermi level to 5 eV above. The dipole is the whole cell's, and is positive where its positive end is on top.", "in_order": [{"state": "the surface before the step", "is": "a minimum", "energy_eV": 0.0, "lengths_Å": {"Au65–Br66": 4.31, "Au55–Br66": 2.75, "Au50–Br66": 2.78}, "bonded_neighbours_Å": {"Au50": "Br66 2.78, Au49 2.81, Au61 2.81, Au33 2.82, Au34 2.92, Au54 2.93, Au62 2.93, Au38 2.93", "Au55": "Br66 2.75, Au59 2.80, Au43 2.81, Au60 2.84, Au54 2.88, Au56 2.89, Au38 2.93, Au39 2.94", "Au65": "Au56 2.68, Au52 2.70, Au53 2.70", "Br66": "Au51 2.72, Au55 2.75, Au50 2.78"}, "bader_charges_e": {"Au50": 0.05, "Au55": 0.05, "Au65": -0.06, "Br66": -0.32}, "work_function_eV": 5.16, "d_band_centres_from_the_fermi_level_eV": {"Au50": -3.78, "Au55": -3.82, "Au65": -3.01}, "dipole_e_Å": 0.06}, {"state": "the path's start", "is": "a minimum", "energy_eV": -0.01, "lengths_Å": {"Au65–Br66": 4.3, "Au55–Br66": 2.74, "Au50–Br66": 2.8}, "other_bonds_since_the_reactants": "Au51–Au65 and Au54–Br66 formed, and Au51–Br66 and Au53–Au65 parted"}, {"state": "the saddle", "is": "a saddle", "energy_eV": 0.0, "lengths_Å": {"Au65–Br66": 3.9, "Au55–Br66": 2.69, "Au50–Br66": 2.72}, "angles_deg": {"Au55–Br66–Au65": 70, "Au50–Br66–Au65": 93}, "imaginary_wavenumber_per_cm": 17, "bonded_neighbours_Å": {"Au50": "Br66 2.72, 8 Au at 2.82 to 3.01", "Au55": "Br66 2.69, 8 Au at 2.81 to 3.06", "Au65": "Au51 2.67, Au52 2.68, Au56 2.68", "Br66": "Au55 2.69, Au50 2.72"}, "bader_charges_e": {"Au50": 0.06, "Au55": 0.06, "Au65": -0.05, "Br66": -0.34}, "work_function_eV": 5.24, "dipole_e_Å": 0.02, "other_bonds_since_the_reactants": "Au51–Au65 formed, and Au51–Br66 and Au53–Au65 parted"}, {"state": "the path's end", "is": "a minimum", "energy_eV": -0.26, "lengths_Å": {"Au65–Br66": 2.54, "Au55–Br66": 2.76, "Au50–Br66": 4.08}, "bonded_neighbours_Å": {"Au50": "9 Au at 2.82 to 2.95", "Au55": "Br66 2.76, 9 Au at 2.89 to 3.01", "Au65": "Br66 2.54, Au52 2.65, Au51 2.67, Au56 2.67", "Br66": "Au65 2.54, Au55 2.76"}, "bader_charges_e": {"Au50": -0.01, "Au55": 0.06, "Au65": 0.09, "Br66": -0.32}, "work_function_eV": 5.4, "dipole_e_Å": -0.1, "other_bonds_since_the_reactants": "Au51–Au65 formed, and Au51–Br66 and Au53–Au65 parted"}, {"state": "the surface after the step", "is": "a minimum", "bonded_neighbours_Å": {"Au50": "9 Au at 2.90 to 2.92", "Au55": "9 Au at 2.90 to 2.92"}, "bader_charges_e": {"Au50": -0.03, "Au55": -0.03}, "work_function_eV": 5.26, "dipole_e_Å": -0.01}, {"state": "the leaving gas", "is": "a molecule of AuBr", "lengths_Å": {"Au65–Br66": 2.32}, "bonded_neighbours_Å": {"Au65": "Br66 2.32", "Br66": "Au65 2.32"}, "bader_charges_e": {"Au65": 0.23, "Br66": -0.23}, "homo_lumo_gap_eV": {"r²SCAN+rVV10": 2.32}}]}, "structures": {"about": "Positions in Å of the reacting groups and the atoms that hold them, with the vacuum along +z. The minima and saddles are r²SCAN+rVV10's. The slab is periodic in its plane, so two bonded atoms may be printed a cell apart.", "the path's start": "Au50 4.28 -0.93 13.10; Au51 2.85 1.56 13.07; Au52 1.35 4.24 13.10; Au54 7.32 -0.88 13.11; Au55 5.83 1.78 13.08; Au56 4.44 4.29 13.09; Au65 2.92 3.33 15.08; Br66 5.75 0.10 15.24", "the saddle": "Au50 4.31 -0.94 13.11; Au51 2.85 1.56 13.04; Au52 1.36 4.23 13.11; Au54 7.32 -0.88 13.09; Au55 5.90 1.76 13.08; Au56 4.45 4.27 13.09; Au65 2.93 3.30 15.07; Br66 5.40 0.29 15.28", "the path's end": "Au50 4.35 -0.89 13.10; Au51 2.81 1.50 12.98; Au52 1.36 4.24 13.22; Au54 7.26 -0.84 13.12; Au55 5.82 1.67 13.17; Au56 4.46 4.35 12.98; Au65 3.07 3.25 14.98; Br66 5.15 2.05 15.82"}, "notes_on_the_results": {"doubts": ["Another form of this site took a further ligand with no barrier as DFT relaxed it, and ended 0.26 eV below the one that is used.", "At the saddle none of the step's own bonds is clearly forming or breaking: each is either well beyond a bond's length or little changed by the unstable mode, in which Br66 moves most. So it's either a very loose saddle or that of another motion on the way, such as a group's turning. Values that rest on it are this path's, and a better path may lie lower."]}, "run_times": ["search for an adatom's site with the learned potential PET-MAD and D3(BJ), 2 runs (66 atoms): 294 to 470 s each on 16 vCPUs (Intel Xeon).", "r²SCAN+rVV10 relaxation, with the learned potential PET-MAD choosing the steps, 8 runs (64 to 66 atoms): 152 to 571 s each on 16 vCPUs (AMD EPYC, Intel Xeon, Intel Xeon 6975P-C).", "r²SCAN+rVV10 single point, with a search for lower electronic states, 11 runs (64 to 66 atoms): 472 to 2,070 s each on 16 vCPUs (AMD EPYC, Intel Xeon).", "r²SCAN+rVV10 relaxations of a molecule in the DFT code, from several shapes and spins (2 atoms): 182 s on 8 vCPUs (AMD EPYC 9755).", "search for the step's paths with the learned potential PET-MAD and D3(BJ) (66 atoms): 293 s on 16 vCPUs (Intel Xeon).", "starts for a second search with the learned potential PET-MAD and D3(BJ) (66 atoms): 224 s on 8 vCPUs (AMD EPYC).", "searches for saddles and their ends with a learned potential, and not DFT (66 atoms): 8 s on one shared H100.", "single points on a second search's paths with the learned potential PET-MAD and D3(BJ) (66 atoms): 20 s on 4 vCPUs (AMD EPYC).", "r²SCAN+rVV10 search for saddles and their ends in the DFT code, with the learned potential PET-MAD choosing the steps (66 atoms): 3,098 s on 16 vCPUs (Intel Xeon).", "r²SCAN+rVV10 relaxation of a molecule in the DFT code, with the learned potential PET-MAD choosing the steps, 2 runs (2 atoms): 19 to 46 s each on 8 vCPUs (Intel Xeon).", "r²SCAN+rVV10 single point of a molecule in the DFT code, with a search for lower electronic states, 2 runs (2 atoms): 37 to 73 s each on 8 vCPUs (Intel Xeon).", "rev-vdW-DF2 single point of a molecule in the DFT code, with a search for lower electronic states (2 atoms): 33 s on 8 vCPUs (Intel Xeon).", "RPBE single point of a molecule in the DFT code, with a search for lower electronic states (2 atoms): 17 s on 8 vCPUs (Intel Xeon).", "rev-vdW-DF2 single point, with a search for lower electronic states, 2 runs (66 atoms): 356 to 714 s each on 16 vCPUs (AMD EPYC, Intel Xeon).", "RPBE single point, with a search for lower electronic states, 2 runs (66 atoms): 555 to 1,611 s each on 16 vCPUs (Intel Xeon).", "rev-vdW-DF2 single points on 3 structures in the DFT code, with a search for lower electronic states (66 atoms): 1,221 s on 16 vCPUs (Intel Xeon).", "RPBE single points on 3 structures in the DFT code, with a search for lower electronic states (66 atoms): 1,201 s on 16 vCPUs (AMD EPYC).", "r²SCAN+rVV10 force constants by finite differences in the DFT code, 4 runs (64 to 66 atoms): 1,434 to 3,377 s each on 16 vCPUs (AMD EPYC, Intel Xeon).", "r²SCAN+rVV10 force constants by finite differences in the DFT code (2 atoms): 77 s on 8 vCPUs (Intel Xeon)."]}